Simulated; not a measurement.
{"formula": "CuZr4Te8", "space_group": "F-43m", "property": "Bader charges", "method": {"name": "r²SCAN+rVV10, with Bader's analysis of the density", "program": "our DFT code", "known_error": "In our tests on over 100 crystals, our DFT code's and VASP's mean charges of an element differed by 0.01 e in the median, and by about 0.3 e at most, in perchlorates, where our DFT code's match a calculation with all the electrons."}, "notes": ["A Bader charge is not an oxidation state: in a salt it's usually smaller, and in an alloy it also counts how the atoms share the space.", "Our own script averages the atoms' charges, and gives any maximum of the density on a bond between two like atoms of a non-metal or metalloid to those atoms.", "Electrons between the atoms, as in an electride, count as an atom's unless the density has a maximum there.", "The values leave out spin–orbit coupling."], "structure": {"cell": {"a": 11.574}, "sites": [["Cu", "4a", 0, 0, 0], ["Zr", "16e", 0.3794, 0.3794, 0.3794], ["Te", "16e", 0.1261, 0.1261, 0.1261], ["Te", "16e", 0.6289, 0.6289, 0.6289]], "relaxed_in": "r²SCAN+rVV10", "starting_structure": "a calculated one, made by putting other elements into a structure from the Materials Project or the Crystallography Open Database and relaxing it with the learned potential PET-OMat"}, "values": {"mean_charges_e": {"Cu": 0.24, "Zr": 1.75, "Te": -0.91}, "mean_basin_volumes_Å3": {"Cu": 16.6, "Zr": 15.3, "Te": 38.7}}, "ground_state": {"method": "r²SCAN+rVV10", "program": "our DFT code", "energy_above_hull_meV_per_atom": 39, "magnetic_order": "none"}, "run_times": {"this_property": ["Our DFT code, r²SCAN+rVV10 single point with Bader charges (13 atoms, 6×6×6 k-mesh): 65 s on 4 vCPUs (Intel Xeon)."]}}